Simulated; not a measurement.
{"formula": "Pd(PO4)(OH)", "space_group": "P-1", "property": "electric field gradients and quadrupole couplings", "method": {"name": "r²SCAN", "program": "dft", "known_error": "In our tests on 74 crystals, 83 quadrupole couplings of various elements lay typically 10% from the measured ones, and within 25% four times in five, though small ones can be far off."}, "notes": ["The gradients are for atoms at rest. Vzz is the tensor's principal value of largest size. A coupling is the size of eQVzz/h, for the isotope's tabulated quadrupole moment Q (Stone, IAEA, INDC(NDS)-0833, 2021). A site's number counts its element's sites in the structure's order.", "Our tests had no ²H. Where water or a CH₃, NH₃ or NH₄ group turns, a measured coupling is an average, and can be far smaller.", "The remaining notes are on the crystal's structure and ground state.", "In our tests on compounds of Rh, Ir, Pd, Pt or Au with oxygen or a halogen, the gap in r²SCAN was typically 30 to 50% narrower than HSE06's, which may itself be too wide."], "caution": "Some of these results are doubtful; see the notes after them.", "values": {"sites": {"Pd1": {"Vzz_1e21_V_per_m2": null}, "Pd2": {"Vzz_1e21_V_per_m2": null}, "H": {"Vzz_1e21_V_per_m2": 2.95, "asymmetry": 0.16, "isotope": "2H", "quadrupole_coupling_size_MHz": 0.204, "highest_NQR_line_MHz": 0.161}, "P": {"Vzz_1e21_V_per_m2": 1.65, "asymmetry": 0.41}, "O1": {"Vzz_1e21_V_per_m2": -13.7, "asymmetry": 0.29, "Vzz_axis": "at 70° to the line to its nearest atom, an H", "isotope": "17O", "quadrupole_coupling_size_MHz": 8.5, "highest_NQR_line_MHz": 2.51}, "O2": {"Vzz_1e21_V_per_m2": 12.2, "asymmetry": 0.65, "Vzz_axis": "at 36° to its shortest bond (to P)", "isotope": "17O", "quadrupole_coupling_size_MHz": 7.57, "highest_NQR_line_MHz": 2.12}, "O3": {"Vzz_1e21_V_per_m2": 12.0, "asymmetry": 0.98, "isotope": "17O", "quadrupole_coupling_size_MHz": 7.45, "highest_NQR_line_MHz": 1.97}, "O4": {"Vzz_1e21_V_per_m2": 13.3, "asymmetry": 0.71, "Vzz_axis": "at 29° to its shortest bond (to P)", "isotope": "17O", "quadrupole_coupling_size_MHz": 8.23, "highest_NQR_line_MHz": 2.28}, "O5": {"Vzz_1e21_V_per_m2": 13.6, "asymmetry": 0.65, "Vzz_axis": "at 28° to its shortest bond (to P)", "isotope": "17O", "quadrupole_coupling_size_MHz": 8.43, "highest_NQR_line_MHz": 2.36}}}, "structure": {"cell": {"a": 5.123, "b": 5.215, "c": 7.181, "alpha": 108.61, "beta": 107.2, "gamma": 99.17}, "sites": [["Pd", "1a", 0, 0, 0], ["Pd", "1h", 0.5, 0.5, 0.5], ["H", "2i", 0.0187, 0.6468, 0.6881], ["P", "2i", 0.4295, 0.0878, 0.7543], ["O", "2i", 0.1329, 0.3607, 0.2521], ["O", "2i", 0.2448, 0.8219, 0.1566], ["O", "2i", 0.3071, 0.7603, 0.6403], ["O", "2i", 0.3115, 0.1778, 0.9311], ["O", "2i", 0.324, 0.2261, 0.5975]], "relaxed_in": "r²SCAN", "starting_structure": "a guess, made by putting other elements into another crystal's structure, and relaxing or resizing it with learned potentials"}, "ground_state": {"method": "r²SCAN", "program": "dft", "energy_above_hull_meV_per_atom": 0, "magnetic_order": "none"}, "notes_on_the_results": {"notes": ["In 10²¹ V/m², Vzz comes out as −4.62 (asymmetry 0.35) at Pd1 and −2.18 (asymmetry 0.87) at Pd2. That isn't given as a value, since it's what is left of large parts that cancel, on which our codes have disagreed.", "By Löwdin's projections, O1's p orbital along the axis of Vzz holds 1.83 electrons, and the two across it 1.51 each on average; O4's p orbital along the axis of Vzz holds 1.47 electrons, and the two across it 1.77 each on average; O5's p orbital along the axis of Vzz holds 1.46 electrons, and the two across it 1.78 each on average. These counts move charge from anions to cations, so they compare only between sites with like neighbours, and to about 0.03 electron. In our tests such counts followed large changes of a gradient, but not always those of about 10%.", "Where the asymmetry is near 1, Vzz's sign and axis say little."]}, "run_times": {"this_property": ["r²SCAN single point with electric field gradients (16 atoms, 280 k-points): 8 s on 16 vCPUs (Intel Xeon).", "r²SCAN single point (16 atoms, 280 k-points): 15 s on 16 vCPUs (Intel Xeon).", "Together these used 6.1 vCPU-minutes."]}}